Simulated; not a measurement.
{"formula": "RbCu2HfCl8", "space_group": "P-1", "property": "effective masses", "method": {"name": "r²SCAN+rVV10 without spin–orbit coupling or phonons, as the bare bands' conductivity masses, averaged over each edge's carriers at 300 K", "program": "The DFT code and BoltzTraP2 26.3.1"}, "notes": ["A carrier's mass is the harmonic mean over directions.", "The distance to the next band is the least at one k-point, among the states within 0.1 eV of the edge.", "The moments are held in their order, which a real crystal may have lost at 300 K. Another order, even of nearly the same energy, can halve or double a heavy mass.", "Values are capped at 50 mₑ. A heavier mass is only rough, and the interpolation's noise can make it far too light.", "The remaining notes are on the crystal's structure and ground state.", "r²SCAN binds monovalent Cu in halides too weakly against divalent Cu and the metal, by 0.3 to 0.5 eV for each Cu atom in our tests against measurement. So it makes the real CuCl, CuBr and CuI unstable, and halides with less Cu too stable.", "Without a U, the gap in r²SCAN+rVV10 of a compound with moments on an open d shell can be several times too narrow.", "r²SCAN+rVV10 can choose the wrong magnetic order, or give one to a crystal that really has none."], "caution": "Some of these results are doubtful; see the notes after them.", "structure": {"cell": {"a": 6.085, "b": 6.572, "c": 8.267, "alpha": 75.48, "beta": 80.22, "gamma": 85.65}, "sites": [["Rb", "1a", 0, 0, 0], ["Cu", "2i", 0.4885, 0.5209, 0.8168], ["Hf", "1g", 0, 0.5, 0.5], ["Cl", "2i", 0.0922, 0.5248, 0.7765], ["Cl", "2i", 0.1691, 0.8312, 0.3636], ["Cl", "2i", 0.3584, 0.3053, 0.4439], ["Cl", "2i", 0.484, 0.2391, 0.0298]], "relaxed_in": "r²SCAN+rVV10", "starting_structure": "a calculated one from the Alexandria database"}, "values": {"electron_mass_mₑ": 15, "electron_masses_by_direction_mₑ": {"at 2° from b": 5.8, "at 12° from [10−1]": 42, "at 19° from [101]": "over 50"}, "electron_density_of_states_mass_mₑ": 9.6, "effective_density_of_conduction_states_at_300_K_per_cm3": 7.5e+20, "distance_to_the_next_conduction_band_of_its_spin_eV": 2.29, "hole_mass_mₑ": 27, "hole_masses_by_direction_mₑ": {"at 7° from c": 15, "at 8° from the normal to the bc plane": 26, "at 8° from the normal to the ac plane": "over 50"}, "hole_density_of_states_mass_mₑ": 13, "effective_density_of_valence_states_at_300_K_per_cm3": 1.1e+21, "distance_to_the_next_valence_band_of_its_spin_eV": 0.28}, "ground_state": {"method": "r²SCAN+rVV10", "program": "dft", "energy_above_hull_meV_per_atom": 40, "magnetic_order": "antiferromagnetic"}, "notes_on_the_results": {"notes": ["Electrons: 5.76 mₑ at 2° from b, 42.4 at 12° from [10−1] and 190 at 19° from [101], with a harmonic mean of 14.8. Their density-of-states mass, with all bands and valleys, is 9.60 mₑ. At the edge's own wavevector, the next band of its spin lies 2.61 eV higher. Among the states within 0.1 eV of the edge, that vertical distance falls to about 2.29 eV.", "Holes: 14.8 mₑ at 7° from c, 26.4 at 8° from the normal to the bc plane and 150 at 8° from the normal to the ac plane, with a harmonic mean of 26.7. Their density-of-states mass, with all bands and valleys, is 12.8 mₑ. At the edge's own wavevector, the next band of its spin lies 0.37 eV lower. Among the states within 0.1 eV of the edge, that vertical distance falls to about 0.28 eV.", "The gap of these bands, 0.48 eV, is well under HSE06's, 1.08, but HSE06 can overstate the gaps of such compounds, so either may be the nearer.", "The magnetic cell is twice as large as the crystal's primitive cell. That folds the bands, so the next band can be the same one, brought from another wavevector."], "on_the_method": {"known_error": "We have no test on magnets or on bands as narrow as its electrons' and holes', whose masses depend strongly on the functional, and whose real carriers often hop as small polarons."}}, "run_times": {"this_property": ["r²SCAN+rVV10 single point with band energies, 5 runs (24 atoms, 60 k-points, spin-polarised): from 50 s (bands at 1 k-point) to 6.7 min (bands at 320 k-points) on 16 vCPUs (Intel Xeon), summing to 17 min.", "BoltzTraP2, band interpolation and Boltzmann transport (24 atoms, 8 bands, 281 irreducible k-points): 5 s on 4 vCPUs (AMD EPYC).", "Together these used 4.5 vCPU-hours."]}}